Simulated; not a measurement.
{"formula": "FeTi2O2(PO4)2", "space_group": "P2_1/c", "property": "phonon spectrum", "method": {"name": "harmonic phonons by finite displacements in r²SCAN+U", "program": "The DFT code for the forces and phonopy 4.13 for the interpolation, with our own scripts for the force constants and sums", "known_error": "In our tests of r²SCAN on magnetic insulators, mostly with a U, the highest optical frequency at Γ, without any longitudinal shift, was typically 1% from the measured one and at worst 35% (17 crystals), and the entropy, which lacks the spins' part, up to 22% too low (4)."}, "notes": ["The force constants are from frozen waves at 8 distinct wavevectors, on a superlattice that is at least 14 Å across.", "The LO–TO splitting is from Born charges and ε∞ found by perturbation theory with PBEsol+U, on the crystal as relaxed in PBEsol+U, with a U of 3.5 eV on Fe, so the longitudinal modes and the highest frequency are less sure than the rest.", "The optical frequencies at Γ are without the shift of the longitudinal modes.", "The sums over the modes are given whether or not the crystal survives to each temperature, and leave out anharmonicity, thermal expansion and the spins' part.", "An instability between the calculated wavevectors could be missed, as could a weak one to a uniform strain.", "The Debye temperature is that of a Debye spectrum with the same mean frequency, and can lie far from the usual one, which rests on the sound waves.", "The dispersion's lines are in the reciprocal axes of the conventional cell, and run from Γ up to the wave that doubles the primitive cell. A point with * is interpolated, which is least sure for the lowest branches, and can make a real mode imaginary. At ζ = 0 the longitudinal modes have their shift for that direction.", "Wavevectors q are in the reciprocal axes of the conventional cell.", "The remaining notes are on the crystal's structure and ground state.", "In our tests on oxides, the gap in r²SCAN with a U missed measured ones by 0.5 eV on average, and was about as often too wide as too narrow.", "r²SCAN+U can choose the wrong magnetic order, or give one to a crystal that really has none."], "caution": "The crystal's structure or ground state is in some doubt; see the notes after the results.", "structure": {"cell": {"a": 7.379, "b": 7.393, "c": 7.354, "beta": 119.22}, "sites": [["Fe", "2a", 0, 0, 0], ["Ti", "4e", 0.2668, 0.2239, 0.7911], ["P", "4e", 0.2475, 0.623, 0.9981], ["O", "4e", 0.0583, 0.7495, 0.9068], ["O", "4e", 0.2277, 0.0036, 0.3226], ["O", "4e", 0.2348, 0.1629, 1.0031], ["O", "4e", 0.2562, 0.5106, 0.1769], ["O", "4e", 0.441, 0.7409, 0.0778]], "relaxed_in": "r²SCAN+U (U = 2.5 eV on Fe and 1.4 eV on Ti)", "starting_structure": "a calculated one from the Materials Project"}, "values": {"has_imaginary_modes": false, "highest_frequency_cm-1": 1214, "optical_frequencies_at_gamma_cm-1": [106, 112, 115, 124, 134, 145, 148, 151, 151, 154, 168, 169, 176, 183, 194, 201, 207, 217, 220, 221, 223, 234, 242, 256, 266, 276, 276, 285, 286, 292, 297, 311, 313, 314, 323, 329, 335, 341, 350, 355, 363, 367, 374, 382, 386, 390, 393, 393, 396, 416, 435, 447, 467, 478, 486, 538, 565, 569, 570, 603, 608, 615, 617, 618, 626, 629, 635, 656, 657, 800, 810, 983, 989, 990, 993, 1008, 1009, 1019, 1031, 1033, 1036, 1046, 1064, 1066, 1114, 1123, 1140], "highest_longitudinal_frequency_at_gamma_cm-1": 1211, "frequencies_at_zone_boundary_cm-1": {"q = (1/2, 0, 1/2)": [62, 62, 106, 106, 118, 118, 129, 129, 137, 137, 146, 146, 172, 172, 182, 182, 192, 192, 200, 200, 211, 211, 222, 222, 237, 237, 258, 258, 279, 279, 293, 293, 306, 306, 309, 309, 330, 330, 334, 334, 338, 338, 344, 344, 365, 365, 386, 386, 404, 404, 409, 409, 425, 425, 463, 463, 484, 484, 552, 552, 574, 574, 600, 600, 607, 607, 629, 629, 642, 642, 747, 747, 798, 798, 985, 985, 998, 998, 1009, 1009, 1034, 1034, 1040, 1040, 1058, 1058, 1107, 1107, 1157, 1157], "q = (0, 1/2, 0)": [68, 68, 84, 84, 106, 106, 127, 127, 146, 146, 163, 163, 168, 168, 182, 182, 190, 190, 195, 195, 213, 213, 227, 227, 242, 242, 257, 257, 262, 262, 268, 268, 306, 306, 311, 311, 315, 315, 335, 335, 349, 349, 366, 366, 373, 373, 386, 386, 390, 390, 410, 410, 435, 435, 475, 475, 495, 495, 550, 550, 572, 572, 603, 603, 614, 614, 628, 628, 640, 640, 654, 654, 806, 806, 987, 987, 993, 993, 1018, 1018, 1027, 1027, 1038, 1038, 1067, 1067, 1115, 1115, 1153, 1153], "q = (0, 0, 1/2)": [72, 72, 99, 99, 131, 131, 134, 134, 140, 140, 156, 156, 174, 174, 186, 186, 190, 190, 194, 194, 207, 207, 226, 226, 230, 230, 250, 250, 266, 266, 282, 282, 290, 290, 309, 309, 334, 334, 339, 339, 348, 348, 357, 357, 369, 369, 384, 384, 398, 398, 411, 411, 430, 430, 463, 463, 485, 485, 551, 551, 571, 571, 606, 606, 612, 612, 628, 628, 638, 638, 746, 746, 777, 777, 989, 989, 1004, 1004, 1008, 1008, 1031, 1031, 1034, 1034, 1058, 1058, 1123, 1123, 1140, 1140], "q = (1/2, 0, 0)": [75, 79, 80, 105, 115, 125, 131, 144, 153, 154, 157, 161, 161, 168, 172, 174, 193, 197, 198, 202, 205, 215, 219, 229, 233, 240, 243, 256, 268, 279, 281, 287, 288, 294, 312, 318, 319, 327, 329, 338, 341, 343, 358, 359, 363, 379, 383, 386, 392, 405, 412, 419, 419, 429, 467, 471, 473, 479, 548, 553, 574, 581, 600, 614, 616, 617, 619, 622, 632, 640, 664, 672, 811, 814, 982, 991, 991, 1000, 1012, 1018, 1022, 1024, 1033, 1048, 1052, 1053, 1104, 1113, 1132, 1214], "q = (1/2, 1/2, 0)": [85, 85, 88, 88, 101, 101, 123, 123, 136, 136, 148, 148, 159, 159, 183, 183, 188, 188, 209, 209, 226, 226, 239, 239, 249, 249, 252, 252, 269, 269, 279, 279, 293, 293, 304, 304, 322, 322, 333, 333, 340, 340, 354, 354, 370, 370, 374, 374, 396, 396, 422, 422, 437, 437, 475, 475, 479, 479, 552, 552, 571, 571, 598, 598, 621, 621, 625, 625, 639, 639, 665, 665, 816, 816, 991, 991, 996, 996, 1013, 1013, 1025, 1025, 1037, 1037, 1057, 1057, 1084, 1084, 1187, 1187], "q = (0, 1/2, 1/2)": [86, 86, 102, 102, 116, 116, 120, 120, 132, 132, 154, 154, 162, 162, 177, 177, 197, 197, 198, 198, 221, 221, 229, 229, 246, 246, 251, 251, 268, 268, 275, 275, 303, 303, 307, 307, 318, 318, 342, 342, 350, 350, 361, 361, 373, 373, 383, 383, 397, 397, 410, 410, 411, 411, 465, 465, 481, 481, 548, 548, 581, 581, 612, 612, 620, 620, 627, 627, 637, 637, 746, 746, 771, 771, 989, 989, 992, 992, 1015, 1015, 1021, 1021, 1043, 1043, 1051, 1051, 1094, 1094, 1170, 1170], "q = (1/2, 1/2, 1/2)": [98, 98, 101, 101, 119, 119, 133, 133, 135, 135, 158, 158, 172, 172, 181, 181, 185, 185, 190, 190, 215, 215, 226, 226, 240, 240, 255, 255, 278, 278, 281, 281, 299, 299, 306, 306, 322, 322, 332, 332, 349, 349, 362, 362, 362, 362, 377, 377, 403, 403, 408, 408, 420, 420, 473, 473, 478, 478, 559, 559, 570, 570, 607, 607, 625, 625, 628, 628, 628, 628, 760, 760, 772, 772, 986, 986, 988, 988, 1018, 1018, 1022, 1022, 1047, 1047, 1055, 1055, 1131, 1131, 1138, 1138]}, "dispersion_cm-1": {"(ζ, 0, 0)": {"ζ = 0": [0, 0, 0, 106, 112, 115, 124, 134, 145, 148, 151, 151, 154, 169, 170, 176, 183, 194, 201, 207, 217, 221, 221, 223, 234, 242, 256, 266, 276, 276, 285, 287, 292, 297, 311, 313, 314, 323, 334, 335, 341, 355, 363, 367, 374, 382, 387, 388, 393, 393, 396, 416, 435, 447, 467, 476, 478, 497, 538, 565, 569, 570, 603, 608, 615, 617, 618, 626, 629, 635, 656, 676, 800, 810, 983, 989, 992, 993, 1009, 1009, 1031, 1033, 1036, 1039, 1064, 1066, 1110, 1114, 1123, 1210], "ζ = 1/4*": [46, 51, 91, 97, 116, 123, 124, 141, 146, 147, 155, 157, 161, 166, 171, 176, 187, 191, 206, 210, 213, 216, 223, 224, 231, 231, 257, 260, 265, 277, 283, 289, 292, 299, 305, 314, 322, 328, 332, 332, 340, 350, 354, 364, 369, 375, 385, 386, 394, 399, 405, 415, 426, 453, 468, 470, 478, 482, 547, 556, 570, 580, 600, 613, 614, 619, 620, 625, 626, 638, 659, 675, 805, 813, 982, 989, 991, 1001, 1006, 1011, 1027, 1033, 1033, 1043, 1058, 1059, 1108, 1120, 1123, 1212], "ζ = 1/2": [75, 79, 80, 105, 115, 125, 131, 144, 153, 154, 157, 161, 161, 168, 172, 174, 193, 197, 198, 202, 205, 215, 219, 229, 233, 240, 243, 256, 268, 279, 281, 287, 288, 294, 312, 318, 319, 327, 329, 338, 341, 343, 358, 359, 363, 379, 383, 386, 392, 405, 412, 419, 419, 429, 467, 471, 473, 479, 548, 553, 574, 581, 600, 614, 616, 617, 619, 622, 632, 640, 664, 672, 811, 814, 982, 991, 991, 1000, 1012, 1018, 1022, 1024, 1033, 1048, 1052, 1053, 1104, 1113, 1132, 1214]}, "(0, ζ, 0)": {"ζ = 0": [0, 0, 0, 106, 112, 115, 124, 135, 145, 148, 151, 151, 154, 168, 169, 176, 183, 194, 201, 207, 217, 220, 221, 223, 234, 247, 256, 266, 276, 276, 285, 286, 292, 297, 313, 314, 317, 323, 329, 337, 341, 350, 355, 363, 367, 374, 387, 389, 390, 393, 393, 416, 429, 447, 455, 478, 486, 511, 550, 565, 569, 570, 603, 608, 615, 618, 619, 625, 631, 635, 656, 657, 800, 814, 983, 989, 990, 995, 1009, 1019, 1031, 1033, 1034, 1046, 1064, 1066, 1114, 1119, 1140, 1157], "ζ = 1/4*": [23, 47, 67, 104, 108, 114, 122, 124, 142, 143, 157, 158, 167, 167, 176, 182, 188, 190, 201, 203, 211, 213, 224, 228, 239, 247, 258, 258, 264, 273, 276, 285, 296, 296, 313, 314, 314, 322, 331, 336, 350, 352, 359, 364, 369, 373, 378, 389, 390, 393, 405, 421, 423, 441, 465, 479, 486, 507, 549, 558, 570, 572, 603, 604, 615, 617, 621, 627, 637, 637, 655, 655, 802, 811, 985, 988, 992, 994, 1011, 1021, 1029, 1029, 1035, 1042, 1066, 1066, 1114, 1118, 1145, 1156], "ζ = 1/2": [68, 68, 84, 84, 106, 106, 127, 127, 146, 146, 163, 163, 168, 168, 182, 182, 190, 190, 195, 195, 213, 213, 227, 227, 242, 242, 257, 257, 262, 262, 268, 268, 306, 306, 311, 311, 315, 315, 335, 335, 349, 349, 366, 366, 373, 373, 386, 386, 390, 390, 410, 410, 435, 435, 475, 475, 495, 495, 550, 550, 572, 572, 603, 603, 614, 614, 628, 628, 640, 640, 654, 654, 806, 806, 987, 987, 993, 993, 1018, 1018, 1027, 1027, 1038, 1038, 1067, 1067, 1115, 1115, 1153, 1153]}, "(0, 0, ζ)": {"ζ = 0": [0, 0, 0, 106, 112, 115, 124, 134, 145, 148, 151, 151, 154, 168, 169, 176, 188, 194, 201, 217, 217, 221, 221, 223, 234, 242, 256, 266, 276, 279, 285, 288, 292, 297, 311, 313, 321, 323, 329, 335, 341, 355, 362, 367, 374, 382, 387, 390, 393, 393, 396, 402, 416, 435, 447, 467, 478, 500, 538, 569, 570, 571, 607, 608, 615, 617, 618, 626, 629, 635, 656, 740, 800, 810, 983, 989, 993, 1009, 1009, 1015, 1030, 1031, 1033, 1036, 1064, 1066, 1114, 1123, 1127, 1144], "ζ = 1/4*": [38, 51, 86, 92, 116, 126, 127, 138, 145, 146, 153, 157, 160, 168, 170, 172, 179, 196, 201, 212, 217, 218, 220, 222, 234, 236, 259, 259, 263, 278, 279, 289, 293, 296, 301, 317, 320, 327, 333, 337, 341, 357, 359, 363, 371, 376, 385, 390, 393, 401, 401, 415, 415, 433, 454, 469, 476, 495, 542, 561, 569, 575, 605, 610, 614, 614, 617, 630, 632, 638, 685, 751, 787, 801, 986, 991, 995, 1004, 1008, 1018, 1028, 1032, 1034, 1035, 1059, 1064, 1119, 1126, 1132, 1143], "ζ = 1/2": [72, 72, 99, 99, 131, 131, 134, 134, 140, 140, 156, 156, 174, 174, 186, 186, 190, 190, 194, 194, 207, 207, 226, 226, 230, 230, 250, 250, 266, 266, 282, 282, 290, 290, 309, 309, 334, 334, 339, 339, 348, 348, 357, 357, 369, 369, 384, 384, 398, 398, 411, 411, 430, 430, 463, 463, 485, 485, 551, 551, 571, 571, 606, 606, 612, 612, 628, 628, 638, 638, 746, 746, 777, 777, 989, 989, 1004, 1004, 1008, 1008, 1031, 1031, 1034, 1034, 1058, 1058, 1123, 1123, 1140, 1140]}}, "density_of_states": {"bin_width_cm-1": 100, "percent_of_modes": [4, 17, 17, 18, 9, 5, 10, 2, 1, 4, 10, 4, 0]}, "mean_frequency_cm-1": 474, "mean_frequency_by_element_cm-1": {"Fe": 205, "Ti": 330, "P": 647, "O": 495}, "debye_temperature_of_the_mean_frequency_K": 910, "widest_gap_cm-1": 165, "branch_groups": [{"branches": 58, "range_cm-1": [0, 511], "kinetic_energy_percent": {"O": 65, "Ti": 18, "Fe": 10}}, {"branches": 4, "range_cm-1": [538, 583], "kinetic_energy_percent": {"O": 67, "P": 28}}, {"branches": 8, "range_cm-1": [595, 643], "kinetic_energy_percent": {"O": 63, "P": 28}}, {"branches": 4, "range_cm-1": [654, 817], "kinetic_energy_percent": {"O": 78, "Ti": 18}}, {"branches": 12, "range_cm-1": [982, 1067], "kinetic_energy_percent": {"O": 72, "P": 27}}, {"branches": 4, "range_cm-1": [1083, 1214], "kinetic_energy_percent": {"O": 68, "P": 31}}], "zero_point_energy_meV_per_atom": 88.2, "vibrational_free_energy_meV_per_atom": {"50 K": 88, "100 K": 87, "200 K": 80, "298 K": 67, "600 K": -6, "1000 K": -154}, "vibrational_entropy_J_per_K_mol_atoms": {"50 K": 0.8, "100 K": 3.5, "200 K": 10.0, "298 K": 15.9, "600 K": 29.5, "1000 K": 41.1}, "isochoric_heat_capacity_J_per_K_mol_atoms": {"50 K": 1.9, "100 K": 6.3, "200 K": 12.8, "298 K": 16.6, "600 K": 21.8, "1000 K": 23.7}, "isochoric_specific_heat_at_298_K_J_per_g_K": 0.668, "mean_on_site_force_constant_N_per_m": {"Fe": 171, "Ti": 410, "P": 987, "O": 325}, "rms_displacement_along_one_axis_at_298_K_Å": {"Fe": 0.081, "Ti": 0.072, "P": 0.069, "O": 0.095}, "rms_displacement_along_one_axis_at_0_K_Å": {"Fe": 0.043, "Ti": 0.039, "P": 0.039, "O": 0.059}, "rms_displacement_by_axis_at_298_K_Å": {"Fe": {"a": 0.089, "b": 0.075, "c": 0.086}, "Ti": {"a": 0.075, "b": 0.071, "c": 0.074}, "P": {"a": 0.067, "b": 0.066, "c": 0.076}, "O": {"a": 0.098, "b": 0.09, "c": 0.099}}}, "ground_state": {"method": "r²SCAN+U", "program": "dft", "energy_above_hull_meV_per_atom": 0, "magnetic_order": "ferromagnetic", "kind_of_order_is_decided_in_this_method": false}, "notes_on_the_results": {"notes": ["The zone's boundary is listed only where a wave doubles the cell. The softest mode there has 51% of its kinetic energy on O, 24% on Ti and 17% on P. O moves furthest.", "The forces are those of its calculated ferromagnetic order at 0 K.", "The remaining notes are on the crystal's structure and ground state.", "The magnetic order is undecided, since the lowest states are too close to rank with confidence."]}, "run_times": {"this_property": ["r²SCAN+U single point, 215 runs (spin-polarised): from 60 s (30 atoms, 128 k-points) to 9.1 min (60 atoms, 64 k-points) on 16 vCPUs, summing to 17 h.", "PBEsol+U single point, 2 runs (30 atoms, 3×3×3 k-mesh, spin-polarised): 25 to 37 s each on 4 vCPUs (AMD EPYC).", "PBEsol+U single point (30 atoms, 5×5×5 k-mesh, spin-polarised): 28 s on 16 vCPUs (AMD EPYC).", "PBEsol+U search for the lowest filling of the orbitals (30 atoms, 8 k-points, spin-polarised, light settings): 1.9 min on 4 vCPUs (AMD EPYC).", "PBEsol+U relaxation (30 atoms, 3×3×3 k-mesh, spin-polarised, 7 steps): 19 s on 16 vCPUs (AMD EPYC).", "PBEsol+U single point with band energies, 2 runs (30 atoms, 5×5×5 k-mesh, spin-polarised): 25 s (bands at 18 k-points) and 37 s (bands at 75 k-points) on 16 vCPUs (AMD EPYC).", "PBEsol+U DFPT permittivity and Born charges with their ground state (30 atoms, 48 k-points, 4×4×4 k-mesh for the field's response in a reduced basis, spin-polarised): 3.7 min on 16 vCPUs (AMD EPYC).", "phonopy, phonon spectrum and thermal properties from given force constants (30 atoms): 26 s on 4 vCPUs (Intel Xeon).", "phonopy, phonon density of states from given force constants (30 atoms): 8 s on 4 vCPUs (Intel Xeon).", "phonopy, phonon dispersion from given force constants (30 atoms): 2 s on 4 vCPUs (Intel Xeon).", "Together these used 277 vCPU-hours."]}}